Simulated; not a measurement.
{"material": "amorphous SiO₂/largely crystalline HfO₂ with an oxide layer of 50% Gd and 50% La, at 10.9×10¹⁴ cations/cm²", "family": "thinner and thicker dipole layers between amorphous silica and largely crystalline hafnia", "design": {"dopant": "Gd", "codopant": "La", "share": 50, "cations": 12}, "added_cations_1e14_per_cm2": {"Gd": 5.44, "La": 5.44}, "method": "Learned potentials made this structure. NEP89 quenched the two films, and PET-MAD relaxed them, and then, with every mass set to 25 u, melted the middle of the stack at 5000 K, held it at 3200 K for 4.5 ps, cooled it to 1400 K in 9 ps and then to 100 K, and relaxed it. r²SCAN in VASP at 420 eV (PAW, Γ point, dipole correction) then relaxed it for up to 12 steps, towards 0.12 eV/Å. Atoms tagged 0 stayed where the potentials put them, and those tagged 2 moved as one body. A threshold shift is the vacuum step of a blank, which is the same stack with a layer of HfO₂, less this stack's. The learned potential is poor for open 4f shells, so it melted Y in place of Gd, and only the DFT relaxation tells the two apart. There Gd is trivalent, with its 4f electrons held in the core, so their levels are left out of the gap. Our DFT code has no PAW file of Eu, Gd or Yb with 4f in the core, so VASP calculated these cells. The undoped ones are our DFT code's. The blank's layer has as many cations as this one. What HSE06 adds to the blank is taken from a blank with eight. No cell was tested for whether bonds still join the silica to the hafnia.", "check_against_measurements": "At this dose the method failed its check. With La, Al and Y, mean shifts from the blank were 0.37 V off, where predicting no shift gives 0.29, though the three came out in the measured order. From the stack with no layer, which wasn't the check's zero, they were 0.20 V off. The measured values were interpolated or scaled from other doses, and the other elements and quantities are unchecked at this one. Measured with Gd alone, in other stacks: about −0.35 V from a cap of unknown dose, though +0.11 V without the gate's silicon overlayer (Caraveo-Frescas et al., Applied Physics Letters, 2012). Measured with La alone, in other stacks: −55 mV for each 10¹⁴/cm² (Suarez-Segovia et al., IEEE Electron Device Letters), and −0.35 V from a cap of unknown dose (Sato et al., VLSI Symposium 2008).", "limits": "There is no silicon channel, gate metal or fixed charge, and the layer was put at the interface by hand. The potentials have no explicit long-range electrostatics. PET-MAD's energies favour large dipoles more than r²SCAN's do, so it probably exaggerates differences between layers. The slab's free faces can set its gap. The melt's height is fixed by an assumed volume for each oxide, which the added thickness mostly repeats.", "note": "This is one small glass. Its step scatters from glass to glass by 0.6 to 1.2 V, depending on the layer, so only the mean of many is a prediction. A state's shares are of its weight inside VASP's PAW spheres, and another division would give other shares.", "zero_of_the_shifts": "The blank only adds HfO₂ to HfO₂, which should shift nothing, yet its vacuum step lies 0.41 ± 0.05 V from that of the stack with no layer, for an unknown cause. So the zero of these shifts is unsure by about that much, and those from the blank were mostly more negative than the measured ones.", "threshold_shift_of_all_cells_V": {"mean": -0.717, "standard_error": 0.077, "cells": 127, "mean_from_the_stack_with_no_layer": -0.307}, "r2SCAN": {"vacuum_step_hafnia_less_silica_eV": -0.675, "slab_gap_eV": 3.79, "highest_filled_state_shares": {"Si": 0.0, "O": 0.92, "Hf": 0.06, "Gd": 0.01, "La": 0.01}, "lowest_empty_state_shares": {"Si": 0.36, "O": 0.43, "Hf": 0.0, "Gd": 0.19, "La": 0.02}, "threshold_shift_V": -0.988, "largest_force_left_eV_per_angstrom": 0.143, "dopants": {"Gd": {"effective_coordination_number": 5.1, "oxygen_bond_angstrom": 2.268, "share_of_its_oxygens_on_Si": 0.43, "share_of_its_oxygens_on_Hf": 0.57}, "La": {"effective_coordination_number": 5.49, "oxygen_bond_angstrom": 2.447, "share_of_its_oxygens_on_Si": 0.31, "share_of_its_oxygens_on_Hf": 0.65}}, "Si_O_Si_bridges": 41, "oxygens_on_one_Si": 14, "O_O_bonds": 0}, "structure_from_the_learned_potentials": {"cell_angstrom": [10.5, 10.5, 31.0], "elements": "Si O O Si O O O O O O O O O O Si O O O O Si O Si O Si O O O Si O O Si O Si Si O O O O O Si O O Si Si Si Si Si O O O O O O Si Si O O O Si Si Si Si O O O O O O Si Si O O O O O Hf O O Hf Hf O O O Hf Hf O Hf O Hf O O Hf O O O O O O O O O O Hf Hf O Hf O Hf Hf Hf O O Hf O O O O O O O O Hf O O O O O O Hf O O Hf O Hf Hf O Hf O Hf Hf Hf O O O Gd La O O Gd O O O La O Gd Gd O O O O O La O O O O O La Gd O La Gd O La", "tags": "011000001100101101111111010100100110011011101011111001101100001100000110122221121212221222111222221221211121111121112211121121211222111122212122111111111111111111111111111111", "positions_angstrom": [[5.218, 5.362, 8.06], [0.405, 6.686, 12.453], [8.416, 3.623, 9.393], [4.324, 3.213, 6.171], [1.137, 1.319, 5.987], [6.629, 0.207, 6.189], [0.399, 10.289, 8.141], [4.559, 6.758, 7.501], [0.478, 3.588, 9.627], [6.099, 1.274, 13.254], [2.836, 3.386, 5.529], [2.194, 7.564, 6.717], [9.727, 5.782, 10.239], [7.838, 1.337, 8.307], [1.874, 2.564, 9.387], [8.932, 5.154, 12.81], [4.456, 1.588, 6.3], [8.919, 9.21, 9.674], [6.641, 7.937, 10.225], [10.092, 1.255, 12.015], [5.349, 5.59, 9.645], [3.822, 10.34, 9.299], [2.643, 1.028, 9.299], [7.273, 1.079, 12.138], [0.028, 6.51, 5.569], [9.582, 1.422, 10.435], [10.154, 7.907, 7.722], [9.468, 6.288, 11.787], [5.563, 3.87, 5.295], [4.366, 4.037, 7.594], [2.334, 3.048, 12.207], [4.326, 9.26, 6.348], [7.028, 4.199, 5.997], [9.721, 4.55, 9.137], [7.428, 9.972, 11.823], [3.38, 8.829, 8.713], [7.637, 2.713, 6.205], [4.207, 10.071, 10.853], [4.398, 1.604, 15.381], [1.472, 2.885, 6.266], [4.299, 7.444, 11.203], [8.664, 1.626, 12.807], [4.045, 8.927, 12.029], [0.607, 7.782, 6.399], [4.858, 2.165, 13.923], [0.201, 0.11, 6.52], [7.922, 8.733, 10.845], [6.323, 5.954, 12.036], [0.913, 8.321, 9.984], [7.65, 3.731, 18.19], [2.508, 8.588, 12.431], [1.792, 2.91, 7.857], [9.182, 0.542, 6.208], [5.726, 6.697, 10.792], [8.246, 2.042, 9.69], [9.522, 5.233, 7.618], [7.01, 1.856, 10.749], [2.736, 3.18, 10.614], [10.381, 8.952, 8.954], [7.81, 1.194, 6.705], [5.103, 0.162, 6.741], [3.623, 8.076, 7.288], [0.863, 2.272, 12.296], [0.002, 10.301, 12.463], [5.194, 0.178, 8.349], [0.514, 9.245, 5.684], [6.644, 5.122, 7.292], [0.252, 3.848, 5.792], [9.777, 5.136, 6.031], [4.822, 6.763, 15.942], [3.564, 2.235, 12.921], [8.309, 4.967, 5.309], [0.374, 4.093, 22.091], [5.458, 8.448, 23.88], [5.459, 5.729, 23.696], [1.961, 6.983, 25.278], [1.96, 5.73, 23.696], [1.652, 9.601, 16.221], [8.978, 10.108, 21.239], [5.456, 1.728, 25.269], [7.113, 10.054, 21.951], [3.706, 0.435, 25.634], [3.598, 1.612, 21.428], [7.207, 9.566, 24.166], [0.208, 4.321, 24.183], [1.955, 3.203, 23.887], [1.968, 8.508, 21.431], [7.204, 2.875, 25.703], [8.954, 1.728, 25.272], [8.957, 3.206, 23.891], [6.922, 7.29, 22.177], [1.895, 5.282, 21.366], [3.314, 6.944, 21.388], [7.206, 8.13, 25.7], [1.951, 0.479, 23.683], [8.961, 5.734, 23.702], [8.954, 0.481, 23.683], [1.959, 8.45, 23.88], [6.179, 9.912, 16.958], [0.205, 2.874, 25.705], [5.456, 0.477, 23.682], [2.067, 1.145, 18.209], [3.707, 4.318, 24.176], [10.349, 6.965, 19.415], [9.064, 8.155, 20.595], [4.412, 3.206, 20.408], [3.709, 8.131, 25.698], [9.111, 7.166, 16.312], [6.73, 9.143, 18.764], [9.269, 3.952, 17.029], [5.536, 4.904, 20.141], [5.118, 10.17, 19.506], [5.458, 6.982, 25.279], [3.641, 9.548, 22.038], [7.461, 4.646, 22.067], [0.38, 9.692, 22.08], [7.204, 0.433, 25.639], [3.711, 5.686, 25.651], [5.96, 7.477, 19.778], [3.574, 5.926, 15.319], [8.911, 8.699, 15.03], [3.708, 9.566, 24.162], [9.901, 1.407, 20.939], [0.55, 6.875, 21.518], [7.208, 5.687, 25.656], [3.774, 4.495, 22.013], [8.958, 8.452, 23.888], [2.098, 4.235, 16.789], [5.202, 0.328, 21.415], [5.458, 3.202, 23.884], [0.216, 5.687, 25.659], [1.954, 1.728, 25.27], [8.277, 5.422, 15.712], [5.286, 6.354, 21.502], [1.794, 3.104, 18.395], [0.444, 6.712, 15.257], [0.209, 9.568, 24.164], [0.203, 0.433, 25.639], [8.96, 6.985, 25.284], [8.588, 6.459, 21.846], [7.207, 4.32, 24.181], [1.388, 8.783, 19.582], [3.705, 2.876, 25.7], [0.212, 8.131, 25.698], [4.188, 3.858, 16.294], [8.288, 3.149, 20.453], [5.456, 3.644, 14.284], [10.014, 5.688, 17.662], [6.931, 5.258, 13.92], [10.017, 3.301, 15.346], [6.04, 7.11, 14.922], [7.631, 7.632, 17.629], [6.675, 9.405, 14.765], [8.627, 7.67, 11.844], [1.376, 1.905, 21.87], [2.012, 6.951, 11.077], [2.095, 4.499, 12.822], [10.317, 2.773, 18.308], [10.338, 8.102, 17.701], [2.162, 3.413, 20.339], [4.143, 7.995, 16.75], [0.203, 10.369, 17.942], [8.839, 5.628, 20.013], [4.004, 3.068, 18.406], [1.552, 5.795, 19.365], [4.956, 9.198, 13.28], [8.31, 10.297, 19.295], [3.824, 10.399, 17.185], [0.307, 4.818, 14.092], [5.396, 5.581, 16.951], [1.985, 6.733, 17.004], [6.828, 5.784, 18.572], [6.074, 2.111, 20.774], [0.724, 8.887, 14.06]]}, "structure_after_r2SCAN": {"cell_angstrom": [10.5, 10.5, 31.0], "elements": "Si O O Si O O O O O O O O O O Si O O O O Si O Si O Si O O O Si O O Si O Si Si O O O O O Si O O Si Si Si Si Si O O O O O O Si Si O O O Si Si Si Si O O O O O O Si Si O O O O O Hf O O Hf Hf O O O Hf Hf O Hf O Hf O O Hf O O O O O O O O O O Hf Hf O Hf O Hf Hf Hf O O Hf O O O O O O O O Hf O O O O O O Hf O O Hf O Hf Hf O Hf O Hf Hf Hf O O O Gd La O O Gd O O O La O Gd Gd O O O O O La O O O O O La Gd O La Gd O La", "tags": "011000001100101101111111010100100110011011101011111001101100001100000110122221121212221222111222221221211121111121112211121121211222111122212122111111111111111111111111111111", "positions_angstrom": [[5.218, 5.362, 8.06], [0.422, 6.7, 12.447], [8.377, 3.649, 9.382], [4.324, 3.213, 6.171], [1.137, 1.319, 5.987], [6.629, 0.207, 6.189], [0.399, 10.289, 8.141], [4.559, 6.758, 7.501], [0.445, 3.556, 9.599], [6.039, 1.198, 13.169], [2.836, 3.386, 5.529], [2.194, 7.564, 6.717], [9.758, 5.773, 10.234], [7.838, 1.337, 8.307], [1.848, 2.54, 9.376], [8.995, 5.112, 12.792], [4.456, 1.588, 6.3], [8.929, 9.221, 9.66], [6.666, 7.918, 10.16], [10.054, 1.322, 12.008], [5.311, 5.582, 9.637], [3.82, 10.34, 9.297], [2.628, 1.013, 9.297], [7.237, 1.049, 12.084], [0.028, 6.51, 5.569], [9.547, 1.462, 10.429], [10.154, 7.907, 7.722], [9.492, 6.27, 11.788], [5.563, 3.87, 5.295], [4.366, 4.037, 7.594], [2.31, 3.066, 12.157], [4.326, 9.26, 6.348], [7.028, 4.199, 5.997], [9.707, 4.547, 9.14], [7.421, 9.947, 11.776], [3.38, 8.829, 8.713], [7.637, 2.713, 6.205], [4.225, 10.064, 10.84], [4.326, 1.556, 15.27], [1.472, 2.885, 6.266], [4.343, 7.435, 11.202], [8.603, 1.625, 12.782], [4.049, 8.913, 12.005], [0.607, 7.782, 6.399], [4.8, 2.084, 13.81], [0.201, 0.11, 6.52], [7.934, 8.71, 10.814], [6.414, 5.922, 11.942], [0.928, 8.297, 9.954], [7.589, 3.598, 17.965], [2.504, 8.564, 12.353], [1.792, 2.91, 7.857], [9.182, 0.542, 6.208], [5.753, 6.693, 10.758], [8.215, 2.067, 9.681], [9.522, 5.233, 7.618], [6.966, 1.859, 10.716], [2.714, 3.191, 10.571], [10.381, 8.952, 8.954], [7.81, 1.194, 6.705], [5.103, 0.162, 6.741], [3.623, 8.076, 7.288], [0.794, 2.387, 12.273], [0.027, 10.378, 12.414], [5.194, 0.178, 8.349], [0.514, 9.245, 5.684], [6.644, 5.122, 7.292], [0.252, 3.848, 5.792], [9.777, 5.136, 6.031], [4.866, 6.775, 15.751], [3.48, 2.155, 12.844], [8.309, 4.967, 5.309], [0.343, 3.977, 21.859], [5.437, 8.324, 23.636], [5.438, 5.604, 23.452], [1.94, 6.859, 25.034], [1.94, 5.605, 23.452], [1.726, 9.426, 16.19], [8.952, 9.946, 21.032], [5.435, 1.604, 25.025], [7.087, 9.932, 21.721], [3.685, 0.31, 25.39], [3.598, 1.508, 21.189], [7.186, 9.441, 23.922], [0.188, 4.196, 23.94], [1.934, 3.079, 23.643], [1.98, 8.381, 21.229], [7.184, 2.751, 25.459], [8.934, 1.604, 25.028], [8.937, 3.082, 23.647], [6.909, 7.156, 21.97], [1.889, 5.157, 21.162], [3.283, 6.81, 21.162], [7.186, 8.005, 25.456], [1.93, 0.355, 23.439], [8.941, 5.61, 23.458], [8.934, 0.357, 23.439], [1.939, 8.326, 23.636], [6.196, 10.01, 16.822], [0.185, 2.75, 25.461], [5.435, 0.353, 23.438], [1.977, 1.24, 17.99], [3.687, 4.194, 23.932], [10.324, 6.805, 19.238], [9.053, 8.014, 20.4], [4.386, 3.128, 20.19], [3.689, 8.007, 25.454], [9.135, 7.153, 16.191], [6.687, 9.079, 18.554], [9.214, 3.892, 16.875], [5.5, 4.822, 19.932], [5.078, 10.094, 19.309], [5.438, 6.857, 25.035], [3.632, 9.436, 21.808], [7.453, 4.51, 21.844], [0.363, 9.547, 21.843], [7.184, 0.309, 25.395], [3.69, 5.562, 25.407], [5.912, 7.408, 19.593], [3.539, 6.046, 15.157], [8.973, 8.744, 14.971], [3.688, 9.442, 23.918], [9.899, 1.206, 20.622], [0.559, 6.745, 21.276], [7.188, 5.562, 25.412], [3.765, 4.379, 21.803], [8.938, 8.328, 23.644], [1.945, 4.247, 16.485], [5.189, 0.253, 21.203], [5.438, 3.078, 23.64], [0.195, 5.563, 25.415], [1.934, 1.604, 25.026], [8.327, 5.398, 15.592], [5.263, 6.266, 21.283], [1.73, 3.227, 18.205], [0.467, 6.781, 15.199], [0.189, 9.444, 23.92], [0.182, 0.309, 25.395], [8.94, 6.86, 25.04], [8.557, 6.32, 21.63], [7.187, 4.196, 23.937], [1.497, 8.672, 19.366], [3.685, 2.751, 25.456], [0.192, 8.007, 25.454], [4.068, 3.873, 16.061], [8.298, 3.01, 20.207], [5.392, 3.57, 14.108], [9.941, 5.65, 17.508], [6.945, 5.149, 13.84], [9.931, 3.163, 15.225], [6.084, 7.095, 14.724], [7.553, 7.621, 17.39], [6.719, 9.382, 14.697], [8.64, 7.653, 11.817], [1.364, 1.762, 21.62], [2.032, 6.864, 11.044], [2.165, 4.534, 12.764], [10.268, 2.863, 18.261], [10.269, 8.063, 17.634], [2.181, 3.326, 20.158], [4.307, 8.006, 16.654], [0.201, 10.33, 17.908], [8.812, 5.501, 19.804], [3.922, 3.119, 18.186], [1.531, 5.6, 19.129], [4.921, 9.205, 13.275], [8.293, 10.159, 19.094], [3.833, 10.455, 17.099], [0.409, 4.783, 14.152], [5.436, 5.509, 16.658], [2.053, 6.952, 16.9], [6.805, 5.71, 18.357], [6.044, 2.017, 20.535], [0.721, 8.899, 13.969]]}, "run_times": ["melt and quench of 2 cells with the learned potential PET-MAD, 64 runs (174 atoms): 2,532 to 4,941 s each on 4 vCPUs (AMD EPYC, Intel Xeon).", "r²SCAN relaxation in VASP, 127 runs (174 atoms): 2,236 to 8,205 s each on 16 vCPUs (AMD EPYC, Intel Xeon).", "HSE06 single point in VASP, 4 runs (174 atoms): 1,864 to 2,504 s each on 16 vCPUs (AMD EPYC, Intel Xeon)."]}